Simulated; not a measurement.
{"material": "amorphous SiO₂/largely crystalline HfO₂ with an oxide layer of 75% Y and 25% Sr", "family": "dipole layers between amorphous silica and largely crystalline hafnia", "design": {"dopant": "Sr", "codopant": "Y", "share": 75}, "added_cations_1e14_per_cm2": {"Sr": 1.81, "Y": 5.44}, "method": "Learned potentials made this structure. NEP89 quenched the two films, and PET-MAD relaxed them, and then, with every mass set to 25 u, melted the middle of the stack at 5000 K, held it at 3200 K for 4.5 ps, cooled it to 1400 K in 9 ps and then to 100 K, and relaxed it. r²SCAN at 500 eV (PAW, Γ point, dipole correction) then relaxed it for up to 12 steps, towards 0.12 eV/Å. Atoms tagged 0 stayed where the potentials put them, and those tagged 2 moved as one body. The undoped stacks' and crystalline oxides' values were calculated beforehand in the DFT code, with the same PAW files. A threshold shift is the vacuum step of a blank, which is the same stack with a layer of HfO₂, less this stack's.", "check_against_measurements": "This method missed its check: for six elements, differences between mean shifts were 0.32 V off, where 0.25 was allowed and predicting no change gives 0.44. That supports a large change's direction, and not its size. The other quantities are unchecked. Measured with Sr alone, in other stacks: the most negative of five caps of unknown dose (Kirsch et al., Applied Physics Letters, 2008), whose shifts were 0.25 to 0.6 V in size (Sivasubramani et al., VLSI Symposium 2007). Measured with Y alone, in other stacks: −0.14 V for 0.1 nm of its oxide, and −0.22 V for 0.7 nm (Zheng et al., IEEE Transactions on Electron Devices, 2022).", "limits": "There is no silicon channel, gate metal or fixed charge, and the layer was put at the interface by hand. The potentials have no explicit long-range electrostatics. PET-MAD's energies favour large dipoles more than r²SCAN's do, so it probably exaggerates differences between layers. The slab's free faces can set its gap. The melt's height is fixed by an assumed volume for each oxide, which the added thickness mostly repeats.", "note": "This is one small glass. Its step scatters from glass to glass by 0.6 to 1.2 V, depending on the layer, so only the mean of many is a prediction. A state's shares are as the DFT code divides it among the atoms, and another division would give other shares.", "zero_of_the_shifts": "The blank only adds HfO₂ to HfO₂, which should shift nothing, yet its vacuum step lies 0.26 ± 0.05 V from that of the stack with no layer, for an unknown cause. So the zero of these shifts is unsure by about that much, and those from the blank were mostly more negative than the measured ones.", "threshold_shift_of_all_cells_V": {"mean": -0.587, "standard_error": 0.08, "cells": 128, "mean_from_the_stack_with_no_layer": -0.322}, "r2SCAN": {"vacuum_step_hafnia_less_silica_eV": -1.004, "slab_gap_eV": 3.771, "highest_filled_state_shares": {"O": 0.94, "Si": 0.04, "Hf": 0.0, "Y": 0.02, "Sr": 0.0}, "lowest_empty_state_shares": {"O": 0.42, "Si": 0.0, "Hf": 0.57, "Y": 0.01, "Sr": 0.0}, "threshold_shift_V": 0.55, "largest_force_left_eV_per_angstrom": 0.085, "dopants": {"Sr": {"effective_coordination_number": 5.17, "oxygen_bond_angstrom": 2.591, "share_of_its_oxygens_on_Si": 0.82, "share_of_its_oxygens_on_Hf": 0.36}, "Y": {"effective_coordination_number": 5.41, "oxygen_bond_angstrom": 2.27, "share_of_its_oxygens_on_Si": 0.48, "share_of_its_oxygens_on_Hf": 0.63}}, "Si_O_Si_bridges": 39, "oxygens_on_one_Si": 18, "O_O_bonds": 0}, "structure_from_the_learned_potentials": {"cell_angstrom": [10.5, 10.5, 30.0], "elements": "O O Si Si Si O O O Si O O Si O O Si O Si O Si Si O O O O O Si O Si O O O O Si O Si Si O O Si O O O O Si O O O O O O Si O O Si O O O O O O Si O Si O Si Si O O O Si Si O O O O O O O Hf O O Hf O Hf O Hf Hf O Hf O Hf Hf O O Hf O O O Hf O O O O O O Hf O O Hf O O Hf O O Hf O Hf O Hf O Hf Hf Hf O Hf O Hf O O O Hf O O O O O O O O O Hf O O Hf O Y O O O Y O Sr Sr O Y Y Y O O Y O O O", "tags": "1110001110011001101110100001111000000010001001111010111100111110101110002211112111212211122112112221222112211121111121111221221112121211221111121111111111111111111", "positions_angstrom": [[4.318, 0.451, 11.054], [10.446, 1.192, 9.8], [0.306, 6.015, 11.07], [5.177, 0.056, 7.205], [10.236, 8.836, 7.591], [8.065, 0.122, 8.904], [2.75, 4.415, 12.558], [1.908, 10.172, 10.723], [9.409, 8.036, 18.942], [1.141, 4.42, 7.985], [4.697, 5.555, 6.025], [2.152, 3.867, 11.183], [9.136, 2.199, 15.548], [2.021, 5.082, 5.62], [1.091, 3.98, 6.418], [0.99, 6.872, 12.244], [6.405, 9.683, 14.77], [6.965, 6.523, 7.168], [9.403, 10.448, 9.844], [5.835, 4.086, 9.896], [0.946, 6.395, 9.617], [5.476, 10.496, 8.768], [7.903, 6.907, 9.503], [4.266, 1.364, 6.806], [8.49, 2.088, 7.176], [3.159, 6.142, 6.15], [2.283, 10.496, 5.835], [5.564, 0.904, 10.139], [0.591, 4.41, 11.28], [2.115, 2.294, 10.796], [4.984, 4.754, 11.043], [9.384, 10.019, 6.795], [2.674, 8.983, 6.348], [4.204, 9.258, 6.926], [2.622, 1.268, 6.818], [8.585, 3.684, 6.832], [8.774, 4.814, 8.012], [2.877, 6.382, 7.738], [1.578, 1.058, 9.898], [6.706, 0.15, 6.599], [2.934, 7.616, 5.467], [1.292, 8.655, 7.18], [2.815, 10.111, 13.115], [8.154, 0.487, 7.326], [1.854, 2.555, 6.24], [8.466, 1.856, 13.017], [2.841, 4.624, 9.901], [7.806, 8.177, 19.242], [6.794, 0.728, 11.204], [9.471, 7.399, 7.398], [7.887, 0.493, 12.336], [7.084, 4.106, 6.241], [6.019, 5.908, 14.963], [8.675, 3.011, 14.204], [9.095, 10.218, 11.463], [6.768, 6.595, 12.035], [10.009, 3.853, 5.986], [5.543, 4.683, 8.388], [5.129, 8.702, 14.425], [9.225, 6.162, 11.468], [7.703, 6.013, 10.855], [7.376, 4.488, 10.361], [3.314, 9.792, 11.58], [2.164, 1.002, 8.378], [5.844, 4.317, 15.239], [2.068, 5.464, 8.801], [5.854, 3.92, 16.846], [5.611, 2.469, 9.748], [7.445, 9.906, 13.481], [8.352, 6.4, 8.031], [6.032, 5.204, 6.915], [10.206, 9.215, 9.172], [9.418, 3.258, 22.889], [1.912, 10.118, 22.27], [5.237, 3.355, 19.798], [2.972, 8.548, 16.409], [1.339, 3.89, 15.644], [6.653, 5.737, 19.002], [3.355, 8.519, 22.718], [5.702, 0.593, 15.177], [7.863, 2.78, 18.465], [0.866, 8.33, 16.447], [9.997, 8.602, 24.533], [5.976, 3.62, 21.688], [1.943, 1.523, 24.195], [3.124, 1.482, 22.532], [6.69, 9.49, 18.015], [5.088, 5.641, 21.694], [4.856, 4.884, 18.539], [4.172, 3.3, 22.685], [8.73, 1.339, 22.684], [1.31, 10.21, 20.217], [10.399, 8.631, 20.122], [6.854, 4.674, 23.429], [6.0, 10.407, 21.604], [7.745, 4.306, 21.05], [9.809, 6.952, 22.648], [7.256, 7.665, 24.46], [5.98, 6.538, 23.508], [2.889, 10.302, 18.886], [9.923, 10.093, 22.394], [1.548, 3.474, 22.395], [2.024, 8.57, 24.349], [6.789, 1.925, 22.285], [8.153, 0.331, 17.616], [0.669, 6.845, 24.108], [1.766, 6.734, 22.41], [4.623, 1.182, 20.899], [3.144, 3.617, 16.2], [2.287, 5.013, 20.464], [1.936, 4.949, 24.418], [4.037, 1.611, 19.075], [3.818, 5.578, 16.855], [7.593, 0.251, 20.324], [8.905, 1.3, 19.257], [2.604, 8.37, 20.661], [8.763, 5.162, 22.65], [1.726, 7.455, 18.389], [0.908, 3.368, 20.4], [3.327, 3.341, 18.223], [1.119, 6.67, 20.29], [3.066, 5.095, 22.709], [0.555, 3.307, 24.089], [0.222, 7.259, 14.937], [8.426, 8.461, 23.055], [9.939, 1.342, 24.377], [3.548, 8.355, 18.617], [10.236, 4.988, 20.922], [0.245, 0.5, 18.659], [7.422, 10.255, 23.053], [4.406, 7.15, 15.653], [9.959, 5.132, 24.43], [9.714, 8.598, 17.483], [5.44, 8.31, 22.271], [7.48, 6.923, 21.922], [5.439, 9.068, 19.819], [3.985, 6.685, 23.77], [4.351, 10.442, 22.956], [2.752, 1.632, 16.293], [4.292, 6.629, 19.438], [6.066, 7.152, 20.373], [0.941, 10.117, 15.558], [5.47, 0.73, 17.986], [0.731, 10.192, 23.983], [0.001, 3.184, 18.625], [7.019, 1.922, 16.637], [9.468, 4.361, 13.884], [2.194, 1.682, 20.554], [3.193, 6.53, 14.249], [8.646, 4.666, 19.167], [9.88, 6.489, 18.988], [8.251, 6.585, 14.022], [0.597, 9.132, 12.993], [7.114, 3.457, 14.66], [4.404, 6.343, 12.269], [3.427, 10.404, 15.153], [1.216, 5.355, 13.936], [3.785, 8.277, 11.435], [9.938, 1.821, 20.966], [0.517, 1.66, 16.671], [7.214, 9.01, 15.979], [4.468, 3.713, 14.689], [5.214, 8.167, 17.399]]}, "structure_after_r2SCAN": {"cell_angstrom": [10.5, 10.5, 30.0], "elements": "O O Si Si Si O O O Si O O Si O O Si O Si O Si Si O O O O O Si O Si O O O O Si O Si Si O O Si O O O O Si O O O O O O Si O O Si O O O O O O Si O Si O Si Si O O O Si Si O O O O O O O Hf O O Hf O Hf O Hf Hf O Hf O Hf Hf O O Hf O O O Hf O O O O O O Hf O O Hf O O Hf O O Hf O Hf O Hf O Hf Hf Hf O Hf O Hf O O O Hf O O O O O O O O O Hf O O Hf O Y O O O Y O Sr Sr O Y Y Y O O Y O O O", "tags": "1110001110011001101110100001111000000010001001111010111100111110101110002211112111212211122112112221222112211121111121111221221112121211221111121111111111111111111", "positions_angstrom": [[4.34, 0.436, 11.039], [10.456, 1.196, 9.79], [0.374, 5.926, 11.093], [5.177, 0.056, 7.205], [10.236, 8.836, 7.591], [8.065, 0.122, 8.904], [2.855, 4.229, 12.516], [1.926, 10.126, 10.684], [9.76, 7.513, 18.831], [1.141, 4.42, 7.985], [4.697, 5.555, 6.025], [2.231, 3.792, 11.126], [9.467, 1.842, 15.377], [2.021, 5.082, 5.62], [1.091, 3.98, 6.418], [1.078, 6.725, 12.291], [6.649, 9.286, 14.632], [6.965, 6.523, 7.168], [9.423, 10.449, 9.81], [5.884, 4.065, 9.88], [0.974, 6.381, 9.644], [5.476, 10.496, 8.768], [7.937, 6.889, 9.516], [4.266, 1.364, 6.806], [8.49, 2.088, 7.176], [3.159, 6.142, 6.15], [2.283, 10.496, 5.835], [5.606, 0.877, 10.148], [0.668, 4.324, 11.234], [2.181, 2.226, 10.761], [5.033, 4.746, 11.014], [9.384, 10.019, 6.795], [2.674, 8.983, 6.348], [4.204, 9.258, 6.926], [2.622, 1.268, 6.818], [8.585, 3.684, 6.832], [8.774, 4.814, 8.012], [2.877, 6.382, 7.738], [1.584, 1.019, 9.884], [6.706, 0.15, 6.599], [2.934, 7.616, 5.467], [1.292, 8.655, 7.18], [2.921, 9.891, 13.035], [8.154, 0.487, 7.326], [1.854, 2.555, 6.24], [8.655, 1.667, 12.897], [2.882, 4.594, 9.853], [8.15, 7.606, 19.103], [6.821, 0.623, 11.22], [9.471, 7.399, 7.398], [7.982, 0.33, 12.267], [7.084, 4.106, 6.241], [6.343, 5.508, 14.999], [8.937, 2.74, 14.124], [9.164, 10.09, 11.385], [6.864, 6.54, 12.053], [10.009, 3.853, 5.986], [5.543, 4.683, 8.388], [5.397, 8.282, 14.245], [9.294, 6.07, 11.464], [7.772, 5.967, 10.852], [7.427, 4.454, 10.34], [3.359, 9.72, 11.467], [2.164, 1.002, 8.378], [6.095, 3.917, 15.167], [2.068, 5.464, 8.801], [6.019, 3.407, 16.743], [5.691, 2.443, 9.764], [7.65, 9.67, 13.366], [8.352, 6.4, 8.031], [6.032, 5.204, 6.915], [10.206, 9.215, 9.172], [9.872, 2.713, 22.69], [2.367, 9.573, 22.071], [5.57, 2.843, 19.638], [3.319, 8.174, 16.339], [1.622, 3.506, 15.545], [6.966, 5.175, 18.835], [3.809, 7.974, 22.52], [5.929, 0.163, 15.1], [8.205, 2.295, 18.292], [1.192, 7.982, 16.407], [10.451, 8.057, 24.335], [6.42, 3.079, 21.487], [2.397, 0.978, 23.996], [3.578, 0.937, 22.333], [7.092, 9.048, 17.892], [5.525, 5.084, 21.502], [5.094, 4.414, 18.462], [4.626, 2.755, 22.486], [9.184, 0.794, 22.486], [1.637, 9.735, 20.063], [10.748, 8.124, 19.994], [7.308, 4.129, 23.231], [6.436, 9.884, 21.399], [8.191, 3.751, 20.853], [10.263, 6.407, 22.449], [7.71, 7.12, 24.261], [6.434, 5.993, 23.31], [3.256, 9.834, 18.771], [10.378, 9.548, 22.195], [2.002, 2.929, 22.197], [2.478, 8.025, 24.15], [7.261, 1.365, 22.018], [8.527, -0.11, 17.365], [1.124, 6.3, 23.91], [2.221, 6.189, 22.211], [5.05, 0.662, 20.721], [3.438, 3.217, 16.067], [2.717, 4.507, 20.208], [2.39, 4.404, 24.219], [4.395, 1.141, 18.928], [4.094, 5.173, 16.769], [7.982, -0.33, 20.007], [9.297, 0.81, 19.023], [2.983, 7.85, 20.495], [9.217, 4.617, 22.451], [2.086, 7.028, 18.25], [1.34, 2.862, 20.188], [3.591, 2.859, 18.101], [1.533, 6.171, 20.12], [3.521, 4.55, 22.511], [1.009, 2.762, 23.891], [0.485, 6.91, 14.967], [8.88, 7.916, 22.856], [10.393, 0.796, 24.178], [3.932, 7.925, 18.492], [10.673, 4.444, 20.738], [0.634, -0.022, 18.444], [7.877, 9.71, 22.854], [4.715, 6.74, 15.578], [10.414, 4.587, 24.231], [9.99, 8.137, 17.388], [5.894, 7.765, 22.073], [7.925, 6.374, 21.729], [5.834, 8.59, 19.67], [4.439, 6.14, 23.571], [4.805, 9.897, 22.758], [3.06, 1.234, 16.128], [4.676, 6.201, 19.318], [6.482, 6.646, 20.185], [1.242, 9.738, 15.445], [5.847, 0.248, 17.859], [1.185, 9.646, 23.784], [0.329, 2.643, 18.457], [7.314, 1.484, 16.49], [9.675, 4.132, 13.865], [2.613, 1.186, 20.386], [3.435, 6.284, 14.183], [9.008, 4.173, 18.967], [10.272, 5.982, 18.84], [8.448, 6.397, 14.044], [0.678, 8.99, 13.009], [7.38, 3.07, 14.636], [4.536, 6.398, 12.177], [3.687, 9.997, 15.029], [1.41, 5.095, 13.926], [3.862, 8.231, 11.213], [10.386, 1.216, 20.754], [0.839, 1.288, 16.49], [7.538, 8.558, 15.753], [4.725, 3.386, 14.534], [5.601, 7.739, 17.263]]}, "run_times": ["melt and quench of 2 cells with the learned potential PET-MAD, 64 runs (163 atoms): 2,223 to 6,086 s each on 4 vCPUs (AMD EPYC, Intel Xeon).", "r²SCAN relaxation, 128 runs (163 atoms): 107 to 1,267 s each on 16 vCPUs (AMD EPYC, Intel Xeon).", "HSE06 single point, 4 runs (163 atoms): 440 to 743 s each on 16 vCPUs (AMD EPYC)."]}